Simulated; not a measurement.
{"material": "amorphous SiO₂/largely crystalline HfO₂ with an oxide layer of 50% Ba and 50% Sr", "family": "dipole layers between amorphous silica and largely crystalline hafnia", "design": {"dopant": "Ba", "codopant": "Sr", "share": 50}, "added_cations_1e14_per_cm2": {"Ba": 3.63, "Sr": 3.63}, "method": "Learned potentials made this structure. NEP89 quenched the two films, and PET-MAD relaxed them, and then, with every mass set to 25 u, melted the middle of the stack at 5000 K, held it at 3200 K for 4.5 ps, cooled it to 1400 K in 9 ps and then to 100 K, and relaxed it. r²SCAN at 500 eV (PAW, Γ point, dipole correction) then relaxed it for up to 12 steps, towards 0.12 eV/Å. Atoms tagged 0 stayed where the potentials put them, and those tagged 2 moved as one body. The undoped stacks' and crystalline oxides' values were calculated beforehand in the DFT code, with the same PAW files. A threshold shift is the vacuum step of a blank, which is the same stack with a layer of HfO₂, less this stack's.", "check_against_measurements": "This method missed its check: for six elements, differences between mean shifts were 0.32 V off, where 0.25 was allowed and predicting no change gives 0.44. That supports a large change's direction, and not its size. The other quantities are unchecked. No measured shift was compared for Ba. Measured with Sr alone, in other stacks: the most negative of five caps of unknown dose (Kirsch et al., Applied Physics Letters, 2008), whose shifts were 0.25 to 0.6 V in size (Sivasubramani et al., VLSI Symposium 2007).", "limits": "There is no silicon channel, gate metal or fixed charge, and the layer was put at the interface by hand. The potentials have no explicit long-range electrostatics. PET-MAD's energies favour large dipoles more than r²SCAN's do, so it probably exaggerates differences between layers. The slab's free faces can set its gap. The melt's height is fixed by an assumed volume for each oxide, which the added thickness mostly repeats.", "note": "This is one small glass. Its step scatters from glass to glass by 0.6 to 1.2 V, depending on the layer, so only the mean of many is a prediction. A state's shares are as the DFT code divides it among the atoms, and another division would give other shares.", "zero_of_the_shifts": "The blank only adds HfO₂ to HfO₂, which should shift nothing, yet its vacuum step lies 0.26 ± 0.05 V from that of the stack with no layer, for an unknown cause. So the zero of these shifts is unsure by about that much, and those from the blank were mostly more negative than the measured ones.", "threshold_shift_of_all_cells_V": {"mean": -1.174, "standard_error": 0.09, "cells": 127, "mean_from_the_stack_with_no_layer": -0.912}, "r2SCAN": {"vacuum_step_hafnia_less_silica_eV": -1.361, "slab_gap_eV": 3.046, "highest_filled_state_shares": {"Si": 0.05, "O": 0.95, "Hf": 0.0, "Sr": 0.0, "Ba": 0.01}, "lowest_empty_state_shares": {"Si": 0.0, "O": 0.4, "Hf": 0.6, "Sr": 0.0, "Ba": 0.0}, "threshold_shift_V": -0.183, "largest_force_left_eV_per_angstrom": 0.093, "dopants": {"Ba": {"effective_coordination_number": 4.49, "oxygen_bond_angstrom": 2.641, "share_of_its_oxygens_on_Si": 0.42, "share_of_its_oxygens_on_Hf": 0.63}, "Sr": {"effective_coordination_number": 5.19, "oxygen_bond_angstrom": 2.499, "share_of_its_oxygens_on_Si": 0.5, "share_of_its_oxygens_on_Hf": 0.58}}, "Si_O_Si_bridges": 43, "oxygens_on_one_Si": 10, "O_O_bonds": 0}, "structure_from_the_learned_potentials": {"cell_angstrom": [10.5, 10.5, 29.0], "elements": "Si O Si Si Si O O O O Si O O Si O O O O O Si O O Si O O Si Si O Si O Si O O O O Si O O Si O Si O O O Si Si O Si Si Si O Si O O O Si O O O O O O O O Si O O O O O Si O O Hf O Hf O O O O O O Hf O O O Hf Hf O Hf O O Hf Hf Hf O O Hf O Hf O O Hf Hf Hf O Hf O O O Hf O O Hf Hf Hf O O O O O O Hf O O Hf O O O O O O O O O O Hf O O Hf Hf O O O O Sr O O O O Sr Sr Sr Ba O O Ba Ba O O Ba", "tags": "0000100111000100000111001101100111011011100001101100001110011011110010002212121222122121222221112111211221222211221221211221112222211111121111111111111111111111", "positions_angstrom": [[8.664, 9.329, 6.046], [10.185, 8.838, 5.986], [7.684, 6.596, 5.9], [7.259, 2.282, 8.326], [6.488, 9.15, 14.164], [2.057, 10.131, 5.968], [5.978, 1.662, 7.532], [2.715, 5.295, 10.682], [4.441, 6.954, 11.9], [2.742, 2.322, 8.954], [9.453, 3.037, 5.053], [3.985, 9.291, 7.443], [4.941, 5.082, 6.073], [10.058, 10.349, 9.206], [10.035, 4.465, 7.302], [1.264, 8.725, 8.031], [8.048, 9.364, 7.567], [1.68, 3.224, 8.099], [7.469, 8.053, 8.366], [0.446, 0.924, 15.656], [3.613, 7.244, 9.29], [1.041, 2.038, 14.705], [6.226, 5.941, 5.556], [8.746, 0.332, 5.436], [5.225, 4.289, 8.936], [4.003, 6.293, 10.531], [8.416, 2.32, 7.21], [9.144, 0.672, 10.235], [4.147, 3.13, 9.14], [5.539, 1.998, 5.986], [4.389, 0.881, 5.716], [0.255, 8.023, 10.327], [9.005, 7.644, 12.16], [7.891, 1.474, 9.568], [3.386, 0.126, 6.757], [2.169, 2.109, 10.465], [0.302, 4.967, 9.708], [2.026, 5.938, 5.92], [5.523, 10.436, 14.123], [7.912, 8.668, 11.503], [6.775, 3.723, 8.928], [6.88, 1.986, 5.063], [7.811, 8.13, 5.298], [4.512, 8.522, 8.744], [0.859, 4.606, 8.216], [10.051, 1.774, 11.023], [1.008, 2.169, 11.606], [1.22, 8.806, 6.41], [1.186, 5.098, 11.073], [5.287, 5.305, 10.184], [9.922, 4.499, 5.673], [8.8, 5.603, 5.278], [1.813, 5.718, 7.521], [5.887, 7.891, 8.225], [0.142, 7.774, 11.928], [0.957, 3.773, 11.964], [8.481, 10.161, 11.319], [4.932, 5.23, 7.676], [3.539, 5.602, 5.454], [1.924, 10.014, 10.378], [1.248, 1.557, 13.095], [0.9, 5.006, 5.157], [4.826, 9.464, 9.98], [0.851, 9.323, 9.49], [7.753, 7.954, 9.99], [6.685, 8.662, 12.546], [4.967, 3.49, 5.762], [1.839, 7.519, 5.667], [0.868, 8.651, 13.004], [8.409, 1.913, 5.639], [7.998, 6.759, 7.514], [3.024, 1.074, 8.001], [6.224, 5.263, 22.421], [7.336, 3.513, 22.131], [5.041, 0.048, 19.79], [10.057, 0.01, 21.933], [1.01, 10.248, 18.209], [7.666, 1.764, 23.945], [5.471, 5.267, 15.696], [4.858, 1.76, 23.897], [10.056, 3.506, 21.929], [3.56, 0.01, 23.52], [2.932, 3.921, 19.015], [2.088, 0.009, 22.128], [7.337, 0.015, 22.132], [1.969, 8.512, 18.59], [0.972, 1.76, 22.41], [5.667, 5.285, 20.22], [0.974, 8.76, 22.413], [2.416, 8.761, 23.943], [2.415, 1.763, 23.936], [8.812, 3.51, 23.518], [0.974, 5.259, 22.411], [10.003, 3.354, 19.81], [8.278, 4.043, 18.822], [8.864, 9.272, 18.785], [6.225, 8.764, 22.419], [5.76, 6.892, 17.922], [1.725, 5.374, 18.352], [0.33, 3.702, 17.858], [4.808, 0.013, 21.937], [4.862, 7.15, 19.817], [3.979, 7.033, 16.077], [8.811, 0.012, 23.52], [7.668, 5.261, 23.947], [9.34, 3.774, 16.468], [10.11, 1.761, 23.89], [4.858, 5.262, 23.896], [2.086, 7.01, 22.129], [6.222, 1.763, 22.42], [6.143, 0.414, 18.113], [4.248, 4.281, 13.384], [3.56, 7.009, 23.521], [3.558, 3.51, 23.52], [10.168, 10.408, 19.683], [10.055, 7.009, 21.929], [4.858, 8.76, 23.893], [3.009, 6.681, 19.24], [2.415, 5.26, 23.942], [0.646, 7.078, 17.99], [6.185, 1.895, 20.3], [8.814, 7.011, 23.521], [7.668, 8.767, 23.947], [0.745, 1.81, 20.248], [4.572, 3.376, 19.838], [3.365, 6.84, 14.309], [4.807, 7.011, 21.936], [10.11, 5.258, 23.886], [4.807, 3.51, 21.938], [2.087, 3.512, 22.125], [10.11, 8.756, 23.889], [7.898, 9.321, 14.949], [0.79, 8.777, 20.332], [6.137, 8.699, 20.298], [3.766, 1.512, 19.487], [5.278, 5.9, 13.51], [0.551, 5.083, 20.173], [7.336, 7.014, 22.136], [7.22, 2.097, 18.45], [6.536, 5.125, 17.292], [3.79, 9.056, 19.399], [8.944, 1.568, 19.251], [5.643, 3.46, 18.08], [2.679, 5.546, 16.605], [7.941, 5.395, 10.863], [7.752, 2.628, 16.526], [0.605, 6.185, 12.103], [8.361, 5.474, 16.513], [6.964, 5.276, 12.845], [7.098, 8.963, 17.175], [2.092, 1.82, 17.718], [2.078, 4.873, 14.246], [9.066, 6.926, 19.637], [2.488, 2.539, 15.248], [2.894, 8.512, 16.777], [0.038, 9.015, 15.373], [3.615, 9.523, 12.131], [5.715, 7.873, 14.939], [0.01, 3.384, 14.862], [5.128, 2.409, 14.77]]}, "structure_after_r2SCAN": {"cell_angstrom": [10.5, 10.5, 29.0], "elements": "Si O Si Si Si O O O O Si O O Si O O O O O Si O O Si O O Si Si O Si O Si O O O O Si O O Si O Si O O O Si Si O Si Si Si O Si O O O Si O O O O O O O O Si O O O O O Si O O Hf O Hf O O O O O O Hf O O O Hf Hf O Hf O O Hf Hf Hf O O Hf O Hf O O Hf Hf Hf O Hf O O O Hf O O Hf Hf Hf O O O O O O Hf O O Hf O O O O O O O O O O Hf O O Hf Hf O O O O Sr O O O O Sr Sr Sr Ba O O Ba Ba O O Ba", "tags": "0000100111000100000111001101100111011011100001101100001110011011110010002212121222122121222221112111211221222211221221211221112222211111121111111111111111111111", "positions_angstrom": [[8.664, 9.329, 6.046], [10.185, 8.838, 5.986], [7.684, 6.596, 5.9], [7.259, 2.282, 8.326], [6.471, 9.218, 14.038], [2.057, 10.131, 5.968], [5.978, 1.662, 7.532], [2.728, 5.316, 10.678], [4.5, 7.012, 11.822], [2.77, 2.336, 8.932], [9.453, 3.037, 5.053], [3.985, 9.291, 7.443], [4.941, 5.082, 6.073], [10.022, 10.33, 9.146], [10.035, 4.465, 7.302], [1.264, 8.725, 8.031], [8.048, 9.364, 7.567], [1.68, 3.224, 8.099], [7.469, 8.053, 8.366], [0.343, 1.088, 15.564], [3.613, 7.236, 9.252], [1.019, 2.107, 14.553], [6.226, 5.941, 5.556], [8.746, 0.332, 5.436], [5.245, 4.294, 8.929], [4.023, 6.304, 10.498], [8.416, 2.32, 7.21], [9.148, 0.68, 10.188], [4.18, 3.124, 9.105], [5.539, 1.998, 5.986], [4.389, 0.881, 5.716], [0.286, 8.028, 10.318], [9.05, 7.695, 12.166], [7.861, 1.458, 9.564], [3.386, 0.126, 6.757], [2.235, 2.134, 10.447], [0.298, 4.995, 9.694], [2.026, 5.938, 5.92], [5.484, 10.481, 13.956], [7.958, 8.692, 11.477], [6.799, 3.738, 8.903], [6.88, 1.986, 5.063], [7.811, 8.13, 5.298], [4.512, 8.522, 8.744], [0.859, 4.606, 8.216], [10.068, 1.822, 10.892], [1.02, 2.165, 11.518], [1.22, 8.806, 6.41], [1.197, 5.11, 11.049], [5.302, 5.305, 10.172], [9.922, 4.499, 5.673], [8.8, 5.603, 5.278], [1.813, 5.718, 7.521], [5.887, 7.891, 8.225], [0.181, 7.787, 11.923], [0.97, 3.765, 11.901], [8.538, 10.186, 11.314], [4.932, 5.23, 7.676], [3.539, 5.602, 5.454], [1.846, 10.099, 10.374], [1.208, 1.516, 12.992], [0.9, 5.006, 5.157], [4.799, 9.472, 9.97], [0.83, 9.342, 9.472], [7.798, 7.971, 9.974], [6.694, 8.677, 12.458], [4.967, 3.49, 5.762], [1.839, 7.519, 5.667], [0.935, 8.653, 12.986], [8.409, 1.913, 5.639], [7.998, 6.759, 7.514], [3.024, 1.074, 8.001], [6.146, 5.243, 22.159], [7.258, 3.494, 21.868], [4.998, 0.034, 19.532], [9.979, -0.009, 21.671], [0.968, 10.235, 17.96], [7.588, 1.744, 23.682], [5.523, 5.295, 15.524], [4.78, 1.741, 23.634], [9.978, 3.486, 21.666], [3.482, -0.009, 23.257], [2.878, 3.912, 18.789], [2.01, -0.01, 21.865], [7.26, -0.004, 21.869], [1.929, 8.507, 18.355], [0.894, 1.74, 22.148], [5.617, 5.261, 19.954], [0.896, 8.741, 22.15], [2.338, 8.742, 23.68], [2.337, 1.743, 23.673], [8.734, 3.491, 23.255], [0.896, 5.24, 22.148], [9.937, 3.345, 19.554], [8.19, 4.026, 18.596], [8.834, 9.285, 18.496], [6.147, 8.745, 22.157], [5.704, 6.88, 17.714], [1.685, 5.375, 18.124], [0.271, 3.731, 17.617], [4.73, -0.006, 21.674], [4.794, 7.146, 19.578], [3.992, 7.062, 15.927], [8.733, -0.007, 23.257], [7.59, 5.242, 23.684], [9.317, 3.79, 16.204], [10.032, 1.742, 23.627], [4.78, 5.242, 23.633], [2.008, 6.991, 21.866], [6.144, 1.744, 22.158], [6.088, 0.401, 17.845], [4.358, 4.317, 13.208], [3.482, 6.99, 23.258], [3.48, 3.491, 23.257], [10.124, 10.408, 19.424], [9.977, 6.99, 21.667], [4.78, 8.74, 23.63], [2.93, 6.681, 19.046], [2.337, 5.241, 23.679], [0.606, 7.079, 17.72], [6.14, 1.869, 20.038], [8.736, 6.991, 23.258], [7.59, 8.747, 23.684], [0.684, 1.803, 19.984], [4.527, 3.354, 19.577], [3.428, 6.864, 14.155], [4.729, 6.991, 21.674], [10.032, 5.239, 23.623], [4.729, 3.491, 21.675], [2.009, 3.493, 21.862], [10.032, 8.736, 23.626], [7.873, 9.444, 14.814], [0.712, 8.758, 20.072], [6.096, 8.686, 20.036], [3.721, 1.49, 19.239], [5.373, 5.936, 13.398], [0.483, 5.081, 19.929], [7.258, 6.994, 21.874], [7.173, 2.068, 18.178], [6.538, 5.113, 17.144], [3.739, 9.039, 19.187], [8.884, 1.56, 19.013], [5.589, 3.422, 17.818], [2.703, 5.557, 16.422], [8.025, 5.418, 10.76], [7.726, 2.648, 16.272], [0.618, 6.19, 12.086], [8.361, 5.497, 16.354], [7.084, 5.359, 12.755], [7.033, 8.916, 16.979], [2.037, 1.829, 17.509], [2.171, 4.891, 14.079], [9.04, 6.934, 19.363], [2.49, 2.553, 15.069], [2.878, 8.544, 16.566], [-0.034, 9.144, 15.307], [3.566, 9.52, 12.123], [5.742, 7.942, 14.845], [0.034, 3.487, 14.626], [5.171, 2.43, 14.633]]}, "run_times": ["melt and quench of 2 cells with the learned potential PET-MAD, 64 runs (160 atoms): 2,020 to 5,320 s each on 4 vCPUs (AMD EPYC, Intel Xeon).", "r²SCAN relaxation, 127 runs (160 atoms): 115 to 1,219 s each on 16 vCPUs (AMD EPYC, Intel Xeon).", "HSE06 single point, 4 runs (160 atoms): 393 to 486 s each on 16 vCPUs (AMD EPYC)."]}